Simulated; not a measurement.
{"fragment": "CH", "formula": "CH", "face": "CoAl(110)", "about": "Part of a network of reactions for the thermal atomic layer deposition of CoAl on itself. The slab was cut from the crystal at rev-vdW-DF2's lattice (a = 2.839 Å), and is 6.2 Å thick, with its lowest 50% of atoms held and Al and Co outermost. It's the face that NiAl and RhAl have lowest in rev-vdW-DF2, and its surface energy is 5% above that of CoAl's own lowest, (210), at the middle of the film's range of chemical potentials. In rev-vdW-DF2's tests of this slab with Cl, CO and an adatom, a finer k-mesh than the energies' moved an energy of adsorption by up to 0.02 eV (0.8%), a wider cell (where the site was the same) by 0.006 eV (0.3%), and more held layers by 0.04 eV (1.9%), where the percentages are of those energies' mean size. The clean slab has no moment in rev-vdW-DF2, but r²SCAN+rVV10 has a magnetic state that is 41 meV an atom lower, which isn't used.", "method": "Plane-wave PAW DFT. rev-vdW-DF2 made the structures and vibrations, from starts that learned potentials proposed, and r²SCAN+rVV10, optB88-vdW and RPBE are single points on those structures. optB88-vdW is close kin to rev-vdW-DF2, so their agreement shows little, and RPBE has no dispersion, so it binds large fragments too weakly. A star marks what is adsorbed. Each fragment is alone in its cell on a clean face, where a film that grows is crowded and rough. Energies are electronic, with no zero-point energy unless they say so. The slab is Al32Co32, with its lowest 32 atoms held, in a cell of 0.91 nm² by 22.5 Å, with a dipole correction. Its k-mesh is 2×2 shifted for structures and 3×3 shifted for energies, which are extrapolated from a Gaussian smearing of 0.2 eV. Each energy had a search for lower electronic states. rev-vdW-DF2's also tested for a magnet, and the other methods have spin only where it found one. Free molecules and solids were relaxed in rev-vdW-DF2 too, in cells and meshes of their own, and each method has one cutoff for them and the slab. Atoms count as bonded within 1.22 times the sum of their covalent radii plus 0.1 Å, and hollows of different stacking aren't told apart. Wavenumbers are with the slab held still, so by the reduced mass the stretch of a bond to one of its atoms is too low, by up to about half where that atom is much the lighter.", "search": "The learned potential PET-MAD relaxed 32 starts, which were made by docking it at random sites. It then tried 16 changes to the lowest. Another learned potential relaxed 48 more starts. DFT relaxed 2 of the proposed structures.", "known_errors": ["Against 9 binding energies of H, O and small molecules on Ru, Rh and Ir, derived from measurements, the mean absolute error was 0.33 eV (29% of the mean size) in rev-vdW-DF2, 0.49 (43%) in r²SCAN+rVV10, 0.33 (29%) in optB88-vdW and 0.29 (25%) in RPBE. In rev-vdW-DF2, all of them were too strong. RPBE's error is mostly that of NH₃ and two alkanes, which it binds too weakly or not at all. In rev-vdW-DF2, 7 differences between them of over 0.2 eV (0.61 on average) were 25% off, and 100% had the right sign. So rev-vdW-DF2 missed our pass mark (0.2 eV and 25%, with differences under 50% off and 85% right in sign). Trends between faces are barely tested. No measured case had a halogen, a precursor or a large ligand, or was on Mo or a compound.", "A random 75 early fragments were searched again, about three times as hard and from another seed. In rev-vdW-DF2 that found a state over 0.1 eV lower (3% of a mean formation energy) in 6 of them, by at most 0.8 eV. The larger ones among them had had about 50 to 65 starts on PET-MAD, where later ones have 112."], "formation_energy_eV": {"reaction": "CH4(g) → CH* + 1.5 H2(g)", "rev-vdW-DF2": 0.88, "r²SCAN+rVV10": 0.9, "optB88-vdW": 0.93, "RPBE": 1.24, "range": "0.36 eV, 36% of their mean size (0.05 eV without RPBE)", "signs": "agree"}, "in_rev-vdW-DF2": {"bonded": "C to 2 Al and 2 Co", "bonds_to_the_slab_Å": {"C1–Co(s)": [1.82, 1.82], "C1–Al(s)": [2.35, 2.36]}, "own_bonds_Å": {"C1–H2": 1.1}, "bader_charge_e": -0.9, "bader_charges_e": {"C1": -0.97, "H2": 0.07}, "work_function_eV": {"clean": 5.0, "with_it": 4.83}, "d_band_centre_of_the_bonded_atoms_when_clean_eV": -0.72, "largest_move_of_a_slab_atom_Å": 0.11, "wavenumbers_cm-1": "206 484 632 679 695 2973", "poses_and_their_eV_above_it_on_the_structures_mesh": [["C to 2 Al and 2 Co", 0.0], ["C to 2 Al and 2 Co", 0.6]], "structure_Å": "C1 0.00 0.00 1.11; H2 0.00 0.00 2.21; Al(s) -1.71 1.21 0.02; Al(s) 1.70 -1.20 0.02; Co(s) 0.77 1.09 -0.13; Co(s) -0.77 -1.09 -0.13"}, "run_times": ["a search for a fragment's poses with the learned potential PET-MAD (66 atoms): 103 s on 16 vCPUs (AMD EPYC).", "relaxations with a learned potential, and not DFT (66 atoms): 6 s on one shared H100.", "rev-vdW-DF2 relaxation of a slab, 3 runs (64 to 66 atoms): 17 to 44 s each on 16 vCPUs (AMD EPYC).", "rev-vdW-DF2 single point on a slab, with a search for lower electronic states, 3 runs (64 to 66 atoms): 11 to 363 s each on 16 vCPUs (AMD EPYC).", "r²SCAN+rVV10 single point on a slab, with a search for lower electronic states, 2 runs (64 to 66 atoms): 62 to 100 s each on 16 vCPUs (AMD EPYC).", "optB88-vdW single point on a slab, with a search for lower electronic states, 2 runs (64 to 66 atoms): 23 to 70 s each on 16 vCPUs (AMD EPYC).", "RPBE single point on a slab, with a search for lower electronic states, 2 runs (64 to 66 atoms): 15 to 33 s each on 16 vCPUs (AMD EPYC).", "rev-vdW-DF2 force constants of an adsorbate by finite differences in the DFT code (66 atoms): 173 s on 16 vCPUs (AMD EPYC)."]}